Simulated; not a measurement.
{"formula": "C16H16N2O10Zn", "space_group": "P1", "property": "Seebeck coefficient against doping and temperature", "of": {"carriers": "electrons"}, "method": {"name": "Boltzmann equation at a constant relaxation time, on HSE06's bands with spin–orbit coupling, as our own script fitted them to its levels and r²SCAN's", "program": "The DFT code and BoltzTraP2 26.3.1", "known_error": "In our only tests with gaps over 1 eV in r²SCAN, on three oxides and TiCoSb, whose gaps reach 2.2 eV, it fell short of all 14 measured coefficients, typically by a third."}, "notes": ["BoltzTraP2 interpolated the bands from 102 k-points that symmetry leaves distinct, and misses further points near the edges by about 1 meV.", "Each mass is that of one parabolic band with as many electrons and the same conductivity or Seebeck coefficient.", "The values without an axis are for grains of all orientations side by side. In so low a symmetry the axes are the conductivity's principal ones, which are found anew at each doping and temperature.", "While one sign of carrier conducts, the coefficient depends on how the relaxation time changes with energy, and not on its length. The second set of values has scattering in proportion to the density of states, which in doped crystals missed measurements by more, nearly always falling short, and sometimes had the wrong sign.", "The highest power factor is sought among the dopings of 10¹⁷ to 10²¹ per cm³ that give the coefficient the carriers' own sign, and leave the Fermi level within 0.5 eV of the gap.", "Doping only moves the Fermi level in the static crystal's bands, which is crude at 10²¹ per cm³. Phonon drag and polarons are left out, and whether the crystal can be so doped or so heated isn't calculated.", "The remaining notes are on the crystal's structure and ground state.", "The gap in r²SCAN+rVV10 is typically 20 to 30% too narrow, by our tests."], "caution": "Some of these results are doubtful; see the notes after them.", "structure": {"cell": {"a": 6.741, "b": 7.72, "c": 8.328, "alpha": 104.23, "beta": 93.31, "gamma": 101.32}, "sites": [["N", "1a", -0.0074, -0.0026, -0.0053], ["N", "1a", 0.3099, 0.2942, 0.6611], ["H", "1a", 0.1369, 0.3373, 0.4666], ["H", "1a", 0.2247, 0.216, 0.1193], ["H", "1a", 0.3117, 0.9014, 0.7619], ["H", "1a", 0.2865, 0.5647, 0.7504], ["H", "1a", 0.4383, 1.0113, 0.1988], ["H", "1a", 0.4726, 0.2395, 0.8538], ["H", "1a", 0.5165, 0.5106, 0.8227], ["H", "1a", 0.6167, 0.9165, 0.5047], ["H", "1a", 0.6778, 0.0407, 0.3855], ["H", "1a", 0.7496, 0.0439, 0.8569], ["H", "1a", 0.7708, 0.7724, 0.869], ["H", "1a", 0.7503, 0.2465, 0.6227], ["H", "1a", 0.8795, 0.4412, 0.6358], ["H", "1a", 0.9679, 0.2241, 0.9039], ["H", "1a", 0.9605, 0.5505, 0.9451], ["H", "1a", 0.976, 0.0059, 0.357], ["Zn", "1a", 0.6516, 0.5299, 0.2674], ["C", "1a", 0.0234, 0.7298, 0.4905], ["C", "1a", 0.0247, 0.6961, -0.0135], ["C", "1a", 0.0838, 0.052, 0.4673], ["C", "1a", 0.1305, 0.929, 0.5522], ["C", "1a", 0.173, 0.2349, 0.5245], ["C", "1a", 0.1762, 0.068, 0.0852], ["C", "1a", 0.2161, 0.7645, 0.0766], ["C", "1a", 0.2698, 0.9945, 0.6945], ["C", "1a", 0.2918, 0.9532, 0.1259], ["C", "1a", 0.3362, 0.6326, 0.1186], ["C", "1a", 0.3598, 0.1783, 0.7462], ["C", "1a", 0.4053, 0.4893, 0.7158], ["C", "1a", 0.5116, 0.5645, 0.5817], ["C", "1a", 0.7878, 0.2244, 0.1073], ["C", "1a", 0.8726, 0.1227, 0.9536], ["C", "1a", 0.9161, 0.8155, 0.9454], ["O", "1a", 0.047, 0.6253, 0.578], ["O", "1a", 0.2516, 0.4687, 0.0867], ["O", "1a", 0.5055, 0.4528, 0.4405], ["O", "1a", 0.5201, 0.7029, 0.183], ["O", "1a", 0.5927, 0.7302, 0.6241], ["O", "1a", 0.616, 0.0363, 0.4866], ["O", "1a", 0.6866, 0.338, 0.0755], ["O", "1a", 0.8201, 0.1941, 0.2439], ["O", "1a", 0.8188, 0.3617, 0.7025], ["O", "1a", 0.916, 0.6907, 0.3506]], "relaxed_in": "r²SCAN+rVV10", "starting_structure": "a measured one from the Crystallography Open Database"}, "values": {"net_doping_per_cm3": [1e+18, 1e+19, 1e+20, 1e+21], "seebeck_coefficient_microvolt_per_K": {"300 K": [-615, -417, -225, -66], "600 K": [-687, -489, -291, -96], "900 K": [-713, -514, -316, -111]}, "seebeck_coefficient_with_scattering_by_density_of_states_microvolt_per_K": {"300 K": [-550, -352, -163, -16], "600 K": [-638, -439, -243, -62], "900 K": [-680, -482, -284, -89]}, "seebeck_coefficient_by_axis_microvolt_per_K": {"best conducting": {"300 K": [-614, -416, -224, -71], "600 K": [-690, -492, -295, -105], "900 K": [-719, -521, -323, -121]}, "second": {"300 K": [-615, -417, -226, -65], "600 K": [-686, -488, -290, -89], "900 K": [-708, -510, -311, -101]}, "third": {"300 K": [-616, -419, -226, -56], "600 K": [-682, -484, -285, -85], "900 K": [-705, -507, -308, -100]}}, "conductivity_over_relaxation_time_1e18_per_ohm_m_s": {"300 K": [0.0089, 0.089, 0.85, 5.7], "600 K": [0.0058, 0.058, 0.56, 4.1], "900 K": [0.0041, 0.041, 0.4, 3.1]}, "conductivity_over_relaxation_time_by_axis_1e18_per_ohm_m_s": {"best conducting": {"300 K": [0.012, 0.12, 1.2, 7.8], "600 K": [0.008, 0.079, 0.77, 5.9], "900 K": [0.0057, 0.057, 0.56, 4.5]}, "second": {"300 K": [0.0087, 0.086, 0.83, 5.7], "600 K": [0.0056, 0.056, 0.55, 4.0], "900 K": [0.0039, 0.039, 0.38, 2.9]}, "third": {"300 K": [0.006, 0.059, 0.57, 3.6], "600 K": [0.0038, 0.038, 0.37, 2.5], "900 K": [0.0026, 0.026, 0.25, 1.9]}}, "fermi_level_above_the_conduction_band_bottom_eV": {"300 K": [-0.12, -0.06, 0.0, 0.1], "600 K": [-0.31, -0.19, -0.07, 0.08], "900 K": [-0.52, -0.34, -0.16, 0.05]}, "conductivity_mass_in_electron_masses": {"300 K": [3.1, 3.2, 3.3, 5.0], "600 K": [4.8, 4.9, 5.0, 6.8], "900 K": [6.9, 6.9, 7.1, 9.1]}, "seebeck_mass_in_electron_masses": {"300 K": [2.6, 2.6, 2.6, 2.2], "600 K": [2.2, 2.2, 2.2, 1.7], "900 K": [1.8, 1.8, 1.8, 1.4]}, "highest_power_factor_over_relaxation_time_1e10_W_per_m_K2_s": {"300 K": 4.8, "600 K": 6.2, "900 K": 5.5}, "doping_at_that_power_factor_per_cm3": {"300 K": 2e+20, "600 K": 3e+20, "900 K": 4e+20}, "seebeck_coefficient_at_that_power_factor_microvolt_per_K": {"300 K": -164, "600 K": -190, "900 K": -198}, "gap_of_these_bands_eV": 4.01}, "ground_state": {"method": "r²SCAN+rVV10", "program": "dft", "energy_above_hull_meV_per_atom": 187, "magnetic_order": "none"}, "notes_on_the_results": {"notes": ["The bands are r²SCAN's, corrected by a fit to HSE06's own levels at 49 k-points. Near the edges the fit misses a point that is left out of it by about 16 meV, on average.", "The bands have a gap of 4.01 eV, against a gap of 2.90 eV in r²SCAN with spin–orbit coupling.", "Within 0.3 eV of their bottom, the conduction bands have minima at the zone-boundary point k = (0.5, 0, 0) (one valley). Here k is in the reciprocal axes of the conventional cell. Near the valence band's top the fit misses one of HSE06's own levels by 38 meV. Valleys with a barrier of under 15 meV between them count as one."]}, "run_times": {"this_property": ["r²SCAN single point, 2 runs (45 atoms): 14 s (30 k-points) and 26 s (96 k-points) on 16 vCPUs (AMD EPYC).", "r²SCAN single point with band energies, 3 runs (45 atoms, 30 k-points): from 16 s (bands at 15 k-points) to 40 s (bands at 105 k-points) on 16 vCPUs (AMD EPYC), summing to 78 s.", "r²SCAN+SOC single point with band energies, 4 runs (45 atoms, 30 k-points): from 30 s (bands at 7 k-points) to 67 s (bands at 50 k-points) on 16 vCPUs (AMD EPYC), summing to 3.6 min.", "Gaussian-process model of a hybrid's correction to the bands, 4 runs: 1 to 2 s each on 4 vCPUs (AMD EPYC), summing to 5 s.", "HSE06+SOC single point with band energies, 4 runs (45 atoms, 12 k-points, light settings): from 2.5 min (bands at 9 k-points) to 3.9 min (bands at 12 k-points) on 32 vCPUs (Intel Xeon), summing to 12 min.", "BoltzTraP2, band interpolation and Boltzmann transport (45 atoms, 30 bands, 102 irreducible k-points): 6 s on 4 vCPUs (AMD EPYC).", "BoltzTraP2, band interpolation and search for valleys (45 atoms, 30 bands, 102 irreducible k-points): 2 s on 4 vCPUs (AMD EPYC).", "Together these used 8.0 vCPU-hours."]}}